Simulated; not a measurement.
{"material": "amorphous C₉₅H₅ at 2.440 g/cm³", "family": "covalent amorphous films", "design": {"base": "C", "second": "H", "second_percent": 5, "third": null, "third_percent": 0, "fourth": null, "fourth_percent": 0, "packing": 72}, "nominal_atomic_percent": {"C": 95.0, "H": 5.0}, "method": "One cell of this glass, which learned potentials quenched from the melt and DFT then relaxed. One cell's values scatter about the glass's. Springs hindered gas molecules from forming while it was hot, and where there is Si they also hinder any O from bonding to C or H. The density is an input. So fast a quench leaves far more dangling bonds than a real film has, and the composition may really crystallise or unmix. VASP then calculated the cells in r²SCAN+rVV10 at one k-point, without spin. A cell counts as relaxed if no force is over 0.15 eV/Å. A learned potential proposes how the ions follow a strain or a field, and directions in which it slides are pinned. That can leave one cell's modulus a fifth too high. The moduli are Voigt's averages, an upper bound. Neighbours are counted within 0.4 Å of the sum of their covalent radii but not across four-membered rings, and their means are over the atoms other than hydrogen. The mean bond length averages each kind of bond's median, and leaves out bonds to hydrogen. The formation energy is from the elements' crystals and molecules, whose runs had their own cutoff and k-meshes, with no correction. The electrons' responses are plain r²SCAN's. The spectrum is of independent electrons on a finer mesh, with the empty bands raised by HSE06's shift. The index is at 633 nm, from ε∞ in a finite field, with that spectrum's dispersion. A defect's absorption can pull a cell's index below √ε∞.", "check_against_measurements": {"summary": "Against measurements on deposited films, at their measured densities, this method's mean error, and its root-mean-square error in a change, were: Young's modulus 15% high and 31% (9 cases, and 4 with no value); index 31% high and 76% (10 cases, and 7 with no value); dielectric constant κ 4% low and 23% (13 cases, and 1 with no value). Over amorphous materials of all sorts, they were 1% high and 2% for 50 bond lengths, and 1% high and 13% for 53 coordination numbers. The index did no better than predicting no change. No formation energy or thermal conductivity was compared.", "properties": {"Young's modulus": {"bar": "missed, with an error in a change of 31%, against a bar of 22% and 143% for predicting no change", "least_change_taken_as_resolved": "37%"}, "dielectric constant κ": {"bar": "missed, with an error in a change of 23%, against a bar of 15% and 40% for predicting no change", "least_change_taken_as_resolved": "27%"}, "mean bond length": {"bar": "missed, with an error in a change of 2.7% among films, against a bar of 2% and 22% for predicting no change", "least_change_taken_as_resolved": "4%"}, "mean coordination number": {"bar": "missed, with an error in a change of 13% (15% among films), against a bar of 10% and 69% for predicting no change", "least_change_taken_as_resolved": "17%"}}, "failed": {"refractive index": "an error in a change of 76%, against a bar of 3.5% and 18% for predicting no change"}}, "atoms_in_the_cell": {"C": 99, "H": 6}, "density_g_per_cm3": 2.44, "youngs_modulus_gpa": 310.566, "mean_coordination": 3.111, "mean_bond_length_angstrom": 1.436, "formation_energy_ev_per_atom": 0.547, "pressure_gpa": 4.712, "bulk_modulus_gpa": 228.065, "shear_modulus_gpa": 121.978, "failures": [], "structure_from_the_learned_potential": {"cubic_cell_side_angstrom": 9.335, "positions_angstrom": {"C": [[3.904, 2.234, 7.586], [1.371, 3.145, 8.668], [5.71, 0.032, 2.008], [8.212, 3.7, 6.066], [9.214, 5.699, 3.088], [7.026, 1.004, 3.503], [7.276, 3.134, 1.604], [3.981, 3.16, 5.407], [8.401, 3.046, 3.679], [7.388, 2.077, 4.257], [4.864, 3.345, 8.042], [1.748, 2.823, 2.389], [0.131, 3.168, 8.128], [7.187, 0.044, 0.056], [0.298, 0.014, 8.753], [8.276, 0.004, 8.48], [6.906, 6.281, 0.389], [6.314, 9.267, 7.197], [0.766, 0.568, 4.191], [8.306, 9.325, 5.899], [3.382, 8.752, 1.343], [6.895, 4.921, 3.263], [7.055, 0.139, 1.461], [5.746, 7.345, 5.71], [3.213, 2.379, 6.394], [2.171, 3.3, 0.2], [4.498, 4.663, 2.508], [0.172, 0.492, 5.584], [1.183, 0.847, 6.532], [1.131, 4.231, 6.144], [7.105, 3.086, 8.713], [8.774, 6.37, 7.459], [5.004, 3.5, 0.332], [1.436, 8.507, 4.036], [2.534, 6.441, 8.481], [0.746, 4.514, 4.881], [5.804, 6.258, 1.368], [8.341, 6.162, 0.565], [5.793, 5.448, 2.486], [4.626, 0.037, 1.123], [3.753, 1.063, 8.352], [8.465, 2.868, 9.04], [2.332, 2.603, 3.669], [8.19, 6.646, 5.137], [0.473, 8.815, 1.947], [1.404, 8.048, 2.799], [1.098, 5.325, 3.773], [3.973, 6.312, 8.998], [7.329, 6.308, 7.298], [2.462, 6.843, 7.179], [5.509, 8.644, 6.153], [9.231, 6.017, 1.742], [6.352, 3.14, 7.591], [2.32, 5.723, 3.335], [2.169, 1.601, 5.851], [0.063, 6.694, 6.22], [1.243, 6.233, 1.273], [2.317, 9.187, 0.481], [4.435, 4.517, 5.919], [4.709, 4.675, 7.277], [3.61, 7.855, 4.945], [0.02, 0.791, 2.719], [8.099, 5.44, 4.064], [3.551, 4.882, 3.706], [4.809, 0.846, 4.428], [4.552, 6.844, 5.041], [2.682, 3.296, 1.458], [5.013, 5.858, 8.115], [4.26, 9.131, 5.405], [3.249, 3.484, 4.176], [1.3, 0.484, 7.849], [2.144, 7.733, 5.041], [8.676, 4.127, 4.71], [6.395, 2.575, 5.147], [5.086, 2.133, 5.009], [2.188, 6.822, 2.292], [6.922, 3.222, 6.288], [4.094, 3.804, 1.499], [6.982, 6.644, 6.026], [6.018, 0.199, 8.582], [6.338, 3.277, 0.557], [4.421, 6.64, 0.942], [4.817, 0.528, 9.15], [0.228, 2.372, 2.288], [1.322, 6.264, 9.252], [2.538, 0.469, 8.561], [5.704, 0.494, 3.368], [7.711, 9.282, 7.156], [9.255, 6.244, 8.775], [1.858, 1.586, 4.491], [3.44, 7.41, 1.768], [7.341, 3.675, 2.876], [0.963, 9.046, 0.62], [6.397, 6.191, 8.389], [7.889, 0.588, 2.522], [0.0, 3.686, 6.852], [4.263, 5.463, 4.911], [1.481, 7.087, 6.139], [8.563, 2.751, 1.151]], "H": [[3.442, 7.119, 6.838], [7.637, 9.097, 5.093], [8.899, 8.213, 1.902], [8.221, 7.511, 4.489], [2.051, 4.506, 6.624], [3.597, 0.272, 6.099]]}}, "structure_relaxed_by_dft": {"cubic_cell_side_angstrom": 9.335, "positions_angstrom": {"C": [[3.929, 2.2, 7.569], [1.407, 3.258, 8.65], [5.711, 9.315, 2.011], [8.23, 3.729, 6.057], [9.228, 5.72, 3.092], [7.0, 1.05, 3.472], [7.294, 3.163, 1.607], [4.003, 3.131, 5.402], [8.422, 3.058, 3.661], [7.398, 2.107, 4.239], [4.885, 3.314, 8.035], [1.752, 2.824, 2.39], [0.162, 3.217, 8.132], [7.192, 9.33, 0.053], [0.296, 0.022, 8.75], [8.263, 9.328, 8.476], [6.87, 6.255, 0.39], [6.298, 9.268, 7.189], [0.753, 0.568, 4.19], [8.276, 0.003, 5.892], [3.377, 8.781, 1.372], [6.898, 4.959, 3.278], [7.058, 0.107, 1.458], [5.716, 7.335, 5.71], [3.216, 2.358, 6.4], [2.212, 3.358, 0.192], [4.552, 4.622, 2.508], [0.156, 0.494, 5.581], [1.176, 0.834, 6.524], [1.17, 4.223, 6.132], [7.13, 3.094, 8.721], [8.741, 6.373, 7.456], [5.015, 3.474, 0.334], [1.423, 8.502, 4.04], [2.515, 6.443, 8.486], [0.782, 4.511, 4.866], [5.798, 6.304, 1.37], [8.331, 6.146, 0.565], [5.809, 5.443, 2.51], [4.634, 0.039, 1.133], [3.757, 1.048, 8.363], [8.504, 2.89, 9.061], [2.346, 2.589, 3.653], [8.174, 6.663, 5.14], [0.469, 8.819, 1.952], [1.401, 8.04, 2.8], [1.129, 5.325, 3.757], [3.962, 6.314, 9.01], [7.294, 6.277, 7.292], [2.446, 6.844, 7.181], [5.487, 8.626, 6.148], [9.227, 6.012, 1.737], [6.368, 3.145, 7.594], [2.359, 5.695, 3.305], [2.164, 1.581, 5.845], [0.033, 6.718, 6.235], [1.23, 6.229, 1.26], [2.306, 9.229, 0.509], [4.444, 4.493, 5.923], [4.663, 4.644, 7.28], [3.581, 7.848, 4.947], [0.012, 0.786, 2.737], [8.125, 5.465, 4.061], [3.579, 4.862, 3.686], [4.826, 0.836, 4.436], [4.515, 6.831, 5.048], [2.694, 3.311, 1.455], [4.98, 5.82, 8.135], [4.236, 9.116, 5.41], [3.267, 3.474, 4.163], [1.285, 0.492, 7.858], [2.111, 7.744, 5.064], [8.695, 4.149, 4.705], [6.41, 2.595, 5.141], [5.115, 2.121, 5.024], [2.193, 6.808, 2.267], [6.932, 3.267, 6.28], [4.121, 3.762, 1.491], [6.946, 6.619, 6.016], [6.008, 0.163, 8.571], [6.362, 3.281, 0.555], [4.444, 6.662, 0.951], [4.822, 0.508, 9.152], [0.217, 2.372, 2.321], [1.301, 6.283, 9.241], [2.529, 0.481, 8.577], [5.697, 0.497, 3.373], [7.697, 9.285, 7.147], [9.224, 6.253, 8.778], [1.862, 1.574, 4.484], [3.444, 7.426, 1.752], [7.334, 3.687, 2.877], [0.955, 9.085, 0.633], [6.367, 6.141, 8.384], [7.87, 0.595, 2.514], [0.03, 3.71, 6.846], [4.264, 5.441, 4.91], [1.459, 7.083, 6.147], [8.584, 2.749, 1.155]], "H": [[3.425, 7.126, 6.837], [7.591, 9.129, 5.091], [8.906, 8.201, 1.875], [8.197, 7.541, 4.498], [2.105, 4.456, 6.618], [3.573, 0.249, 6.116]]}}, "run_times": ["melt and quenches on learned NEPs in LAMMPS, and an anneal on PET-MAD-S 1.6, 6 runs (101 to 106 atoms): 5,480 to 7,563 s each on 4 vCPUs (AMD EPYC).", "r²SCAN+rVV10 relaxation in VASP, 3 runs (105 to 106 atoms): 464 to 506 s each on 16 vCPUs (AMD EPYC, Intel Xeon).", "a step, with no result, 2 runs: 43 to 50 s each on 16 vCPUs (Intel Xeon).", "r²SCAN+rVV10 elastic constants in VASP, 3 runs (105 to 106 atoms): 537 to 740 s each on 16 vCPUs (AMD EPYC, Intel Xeon).", "HSE06 levels in VASP, 2 runs (105 to 106 atoms): 43 to 98 s each on 16 vCPUs (AMD EPYC, Intel Xeon).", "r²SCAN optical spectrum in VASP, 2 runs (105 to 106 atoms): 290 to 423 s each on 16 vCPUs (AMD EPYC)."]}